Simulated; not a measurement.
{"formula": "Hf3CoC", "space_group": "Cmcm", "property": "plasma frequency and Fermi velocity", "method": {"name": "r²SCAN", "program": "The DFT code and BoltzTraP2 26.3.1", "known_error": "In our tests on 28 metals, its plasma frequencies missed the measured ones by 13% in the median and were mostly too high, most of all in the magnets Fe and FeSn, at 1.7 and 2.6 times the measured."}, "notes": ["BoltzTraP2 interpolated the bands from 300 irreducible k-points. The sums over the Fermi surface are at 300 K, without spin–orbit coupling. The plasma frequency is Drude's, unscreened. All electrons are taken to have one mean free path λ, which isn't calculated. Correlations that make electrons heavier are left out.", "These are the figures of the magnetic order that is given, and can change much with that order.", "The remaining notes are on the crystal's structure and ground state.", "r²SCAN puts the magnetic metals Cr, Fe and Co too low in energy beside many of their compounds, so one that has been made can seem unstable, most of all where that element is among its competing phases.", "r²SCAN can give a metal moments that are too large, or that the real one lacks, and can choose the wrong order."], "values": {"plasma_frequency_eV": 2.0, "rms_fermi_velocity_1e5_m_per_s": 2.21, "resistivity_times_mean_free_path_1e-16_ohm_m2": 29.6, "lowest_plasma_frequency_eV": 1.46, "highest_plasma_frequency_eV": 2.74, "resistivity_times_mean_free_path_along_best_axis_1e-16_ohm_m2": 16.6, "resistivity_times_mean_free_path_along_worst_axis_1e-16_ohm_m2": 49.8}, "structure": {"cell": {"a": 3.27, "b": 11.164, "c": 8.76}, "sites": [["Hf", "4c", 0, 0.0669, 0.25], ["Hf", "8f", 0, 0.3673, 0.0642], ["Co", "4c", 0, 0.7482, 0.25], ["C", "4a", 0, 0, 0]], "relaxed_in": "r²SCAN", "starting_structure": "a calculated one from the Open Quantum Materials Database"}, "ground_state": {"method": "r²SCAN", "program": "dft", "energy_above_hull_meV_per_atom": 71, "magnetic_order": "antiferromagnetic"}, "notes_on_the_results": {"notes": ["The plasma frequency is 2.74 eV along a, 1.54 along b and 1.46 along c, with a root mean square of 2.00. On their own k-mesh, these sums have 0.50 states per eV and atom at the Fermi level.", "The resistivity times λ is 16.6 × 10⁻¹⁶ Ω m² along a, 47.8 along c and 49.8 along b, with a harmonic mean of 29.6."]}, "run_times": {"this_property": ["r²SCAN single point with band energies, 5 runs (20 atoms, 324 k-points, spin-polarised): from 63 s (bands at 132 k-points) to 3.6 min (bands at 300 k-points) on 16 vCPUs, summing to 13 min.", "BoltzTraP2, band interpolation and Boltzmann transport, 3 runs (20 atoms, 24 bands): from 4 s (56 irreducible k-points) to 8 s (300 irreducible k-points) on 4 vCPUs (AMD EPYC), summing to 16 s.", "Together these used 3.4 vCPU-hours."]}}